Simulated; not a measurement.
{"formula": "MgCo6Ge6", "space_group": "P6/mmm", "property": "plasma frequency and Fermi velocity", "method": {"name": "r²SCAN", "program": "The DFT code and BoltzTraP2 26.3.1", "known_error": "In our tests on 28 metals, its plasma frequencies missed the measured ones by 13% in the median and were mostly too high, most of all in the magnets Fe and FeSn, at 1.7 and 2.6 times the measured."}, "notes": ["BoltzTraP2 interpolated the bands from 1651 irreducible k-points. The sums over the Fermi surface are at 300 K, without spin–orbit coupling. The plasma frequency is Drude's, unscreened. All electrons are taken to have one mean free path λ, which isn't calculated. Correlations that make electrons heavier are left out.", "The remaining notes are on the crystal's structure and ground state.", "r²SCAN puts the magnetic metals Cr, Fe and Co too low in energy beside many of their compounds, so one that has been made can seem unstable, most of all where that element is among its competing phases."], "values": {"plasma_frequency_eV": 3.86, "rms_fermi_velocity_1e5_m_per_s": 4.51, "resistivity_times_mean_free_path_1e-16_ohm_m2": 17.0, "lowest_plasma_frequency_eV": 1.92, "highest_plasma_frequency_eV": 6.1, "resistivity_times_mean_free_path_along_best_axis_1e-16_ohm_m2": 7.15, "resistivity_times_mean_free_path_along_worst_axis_1e-16_ohm_m2": 54.8}, "structure": {"cell": {"a": 5.017, "c": 7.622}, "sites": [["Mg", "1a", 0, 0, 0], ["Co", "6i", 0.5, 0, 0.2502], ["Ge", "2c", "1/3", "2/3", 0], ["Ge", "2d", "1/3", "2/3", 0.5], ["Ge", "2e", 0, 0, 0.3373]], "relaxed_in": "r²SCAN", "starting_structure": "a measured one from the Crystallography Open Database"}, "ground_state": {"method": "r²SCAN", "program": "dft", "energy_above_hull_meV_per_atom": 50, "magnetic_order": "none"}, "notes_on_the_results": {"notes": ["The plasma frequency is 1.92 eV in the ab plane and 6.10 along c, with a root mean square of 3.86. On their own k-mesh, these sums have 0.36 states per eV and atom at the Fermi level.", "The resistivity times λ is 54.8 × 10⁻¹⁶ Ω m² in the ab plane and 7.15 along c, with a harmonic mean of 17.0."]}, "run_times": {"this_property": ["r²SCAN single point with band energies (13 atoms, 320 k-points, bands at 48 k-points): 20 s on 4 vCPUs (AMD EPYC).", "r²SCAN single point with band energies, 9 runs (13 atoms, 320 k-points): from 13 s (bands at 105 k-points) to 32 s (bands at 826 k-points) on 16 vCPUs (AMD EPYC), summing to 3.1 min.", "BoltzTraP2, band interpolation and Boltzmann transport, 5 runs (13 atoms, 7 bands): from 4 s (105 irreducible k-points) to 28 s (1,651 irreducible k-points) on 4 vCPUs (AMD EPYC), summing to 52 s.", "Together these used 55 vCPU-minutes."]}}